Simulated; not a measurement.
{"formula": "Ca3Al2P4", "space_group": "C2/c", "property": "Seebeck coefficient against doping and temperature", "of": {"carriers": "holes"}, "method": {"name": "Boltzmann equation at a constant relaxation time, on HSE06's bands with spin–orbit coupling, as our own script fitted them to its levels and r²SCAN's", "program": "The DFT code and BoltzTraP2 26.3.1"}, "notes": ["Each mass is that of one parabolic band with as many holes and the same conductivity or Seebeck coefficient.", "The values without an axis are for grains of all orientations side by side. In so low a symmetry the axes are the conductivity's principal ones, which are found anew at each doping and temperature.", "While one sign of carrier conducts, the coefficient depends on how the relaxation time changes with energy, and not on its length. The second set of values has scattering in proportion to the density of states, which in doped crystals missed measurements by more, nearly always falling short, and sometimes had the wrong sign.", "The highest power factor is sought among the dopings of 10¹⁷ to 10²¹ per cm³ that give the coefficient the carriers' own sign, and leave the Fermi level within 0.5 eV of the gap.", "Doping only moves the Fermi level in the static crystal's bands, which is crude at 10²¹ per cm³. Phonon drag and polarons are left out, and whether the crystal can be so doped or so heated isn't calculated.", "The remaining notes are on the crystal's structure and ground state.", "The gap in r²SCAN is typically 20 to 30% too narrow, by our tests."], "caution": "Some of these results are doubtful; see the notes after them.", "structure": {"cell": {"a": 12.631, "b": 9.821, "c": 6.46, "beta": 90.39}, "sites": [["Ca", "4e", 0, 0.0986, 0.25], ["Ca", "8f", 0.1206, 0.3708, 0.972], ["Al", "8f", 0.2037, 0.124, 0.5892], ["P", "8f", 0.1136, 0.3281, 0.4765], ["P", "8f", 0.1558, 0.0859, 0.9359]], "relaxed_in": "r²SCAN", "starting_structure": "a calculated one from the Materials Project"}, "values": {"net_doping_per_cm3": [1e+18, 1e+19, 1e+20, 1e+21], "seebeck_coefficient_microvolt_per_K": {"300 K": [399, 210, 71, 21], "600 K": [496, 301, 131, 44], "900 K": [558, 361, 180, 67]}, "seebeck_coefficient_with_scattering_by_density_of_states_microvolt_per_K": {"300 K": [345, 159, 32, -22], "600 K": [434, 239, 73, -24], "900 K": [488, 291, 110, -18]}, "seebeck_coefficient_by_axis_microvolt_per_K": {"best conducting": {"300 K": [398, 208, 68, 18], "600 K": [492, 297, 125, 37], "900 K": [550, 353, 170, 55]}, "second": {"300 K": [403, 215, 77, 16], "600 K": [506, 312, 142, 39], "900 K": [570, 374, 192, 66]}, "third": {"300 K": [399, 210, 74, 34], "600 K": [502, 307, 141, 68], "900 K": [573, 377, 199, 100]}}, "conductivity_over_relaxation_time_1e18_per_ohm_m_s": {"300 K": [0.068, 0.66, 5.5, 28], "600 K": [0.058, 0.58, 5.0, 26], "900 K": [0.05, 0.49, 4.4, 25]}, "conductivity_over_relaxation_time_by_axis_1e18_per_ohm_m_s": {"best conducting": {"300 K": [0.13, 1.3, 11, 44], "600 K": [0.11, 1.1, 9.5, 42], "900 K": [0.094, 0.93, 8.1, 39]}, "second": {"300 K": [0.042, 0.41, 3.6, 23], "600 K": [0.038, 0.37, 3.5, 21], "900 K": [0.034, 0.34, 3.2, 20]}, "third": {"300 K": [0.028, 0.27, 2.3, 16], "600 K": [0.024, 0.24, 2.1, 16], "900 K": [0.022, 0.21, 2.0, 15]}}, "undoped_seebeck_coefficient_microvolt_per_K": {"900 K": 270}, "undoped_seebeck_coefficient_with_scattering_by_density_of_states_microvolt_per_K": {"900 K": 684}, "undoped_seebeck_coefficient_by_axis_microvolt_per_K": {"best conducting": {"900 K": 466}, "second": {"900 K": 150}, "third": {"900 K": -145}}, "undoped_conductivity_over_relaxation_time_1e18_per_ohm_m_s": {"900 K": 3e-05}, "undoped_conductivity_over_relaxation_time_by_axis_1e18_per_ohm_m_s": {"best conducting": {"900 K": 5.1e-05}, "second": {"900 K": 2.2e-05}, "third": {"900 K": 1.7e-05}}, "undoped_carriers_of_each_sign_per_cm3": {"900 K": 380000000000000.0}, "fermi_level_below_the_valence_band_top_eV": {"300 K": [-0.05, 0.01, 0.14, 0.46], "600 K": [-0.17, -0.05, 0.12, 0.44], "900 K": [-0.31, -0.13, 0.08, 0.41]}, "conductivity_mass_in_electron_masses": {"300 K": [0.41, 0.43, 0.51, 1.0], "600 K": [0.48, 0.49, 0.56, 1.1], "900 K": [0.57, 0.57, 0.64, 1.1]}, "seebeck_mass_in_electron_masses": {"300 K": [0.48, 0.49, 0.52, 0.69], "600 K": [0.51, 0.52, 0.54, 0.73], "900 K": [0.55, 0.55, 0.58, 0.77]}, "highest_power_factor_over_relaxation_time_1e10_W_per_m_K2_s": {"300 K": 3.3, "600 K": 8.7, "900 K": 15}, "doping_at_that_power_factor_per_cm3": {"300 K": 3e+19, "600 K": 8e+19, "900 K": 2e+20}, "seebeck_coefficient_at_that_power_factor_microvolt_per_K": {"300 K": 137, "600 K": 143, "900 K": 147}, "gap_of_these_bands_eV": 1.92}, "ground_state": {"method": "r²SCAN", "program": "dft", "energy_above_hull_meV_per_atom": 0, "magnetic_order": "none"}, "notes_on_the_results": {"notes": ["The bands are r²SCAN's, corrected by a fit to HSE06's own levels at 36 k-points. Near the edges the fit misses a point that is left out of it by about 4 meV, on average.", "The bands have a gap of 1.92 eV, against a gap of 1.55 eV in r²SCAN with spin–orbit coupling.", "Within 0.3 eV of their top, the valence bands have maxima at Γ (one valley).", "The sums count the calculated bands' states within 1.2 eV of the band edges, with BoltzTraP2's limit on the Fermi function's argument (fd._FD_XMAX) set to 60. For the second set, our script finds the mean squared velocity at each energy in bins of 0.005 meV, on up to eight randomly shifted k-meshes.", "BoltzTraP2 interpolated the bands from 190 k-points that symmetry leaves distinct, and misses further points near the edges by about 1 meV. As a check, the sums were repeated with those further points in the interpolation, with other random shifts. That changes the given tables of Seebeck coefficients and conductivities by 2% or less, with a coefficient's size taken as at least 86 μV/K and at most 500.", "The undoped values hang on the gap, and the coefficient above all on the assumption that electrons and holes have the same relaxation time. At 900 K they hold only for a perfect crystal, since a real one's defects can outnumber so few carriers. At 300 and 600 K so few carriers cross the gap that they aren't given."], "on_the_method": {"known_error": "In our only tests with gaps over 1 eV in r²SCAN, on three oxides and TiCoSb, whose gaps reach 2.2 eV, it fell short of all 14 measured coefficients, typically by a third."}}, "run_times": {"this_property": ["r²SCAN+SOC single point with band energies, 4 runs (18 atoms, 24 k-points): from 12 s (bands at 6 k-points) to 59 s (bands at 112 k-points) on 16 vCPUs (AMD EPYC), summing to 2.2 min.", "Gaussian-process model of a hybrid's correction to the bands, 3 runs: 1 to 2 s each on 4 vCPUs (AMD EPYC), summing to 4 s.", "HSE06+SOC single point with band energies, 2 runs (18 atoms, 12 k-points, light settings): 3.5 min (bands at 12 k-points) and 5.0 min (bands at 18 k-points) on 16 vCPUs (AMD EPYC).", "BoltzTraP2, band interpolation and Boltzmann transport, 2 runs (18 atoms, 11 bands): 7 s (190 irreducible k-points) and 8 s (214 irreducible k-points) on 4 vCPUs (AMD EPYC).", "BoltzTraP2, band interpolation and search for valleys (18 atoms, 11 bands, 190 irreducible k-points): 3 s on 4 vCPUs (AMD EPYC).", "Together these used 2.9 vCPU-hours."]}}